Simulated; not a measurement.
{"material": "amorphous In₆₄Zn₂₃W₁₃ oxide", "family": "amorphous oxide semiconductors", "design": {"base": "In", "second": "Zn", "second_percent": 23, "third": "W", "third_percent": 13, "fourth": null, "fourth_percent": 0}, "nominal_atomic_percent": {"In": 24.81, "O": 61.24, "W": 5.04, "Zn": 8.91}, "method": "One cell of this glass, which learned potentials quenched from the melt and DFT then relaxed. One cell's values scatter about the glass's. Springs kept the hot anions from pairing. So fast a quench leaves more disorder than a real glass has, and the composition may really crystallise or unmix. VASP then calculated the cells in r²SCAN+rVV10 at one k-point, without spin. A cell counts as relaxed if no force is over 0.15 eV/Å. A learned potential proposes how the ions follow a strain or a field, and directions in which it slides are pinned. That can leave one cell's modulus a fifth too high. The moduli are Voigt's averages, an upper bound. Neighbours are counted within 1.32 times the cation's usual distance to its three nearest anions, and their means are over the cations. The mean bond length averages each kind of bond's median. The formation energy is from the elements' crystals and molecules, whose runs had their own cutoff and k-meshes, with no correction. The electrons' responses are plain r²SCAN's. ε∞ is from our DFT code, by perturbation theory on a 3×3×3 mesh, with the cells as VASP had relaxed them. The ions' part of κ is VASP's, with Born charges from a finite field at one k-point. The spectrum is VASP's, of independent electrons on a 3×3×3 mesh, with the empty bands raised by HSE06's shift. Tauc's line is fitted where α is 30,000 to 200,000 per cm, and no gap is given where it ends well below the cells' lowest transitions. The index is at 633 nm, from our DFT code's ε∞, with that spectrum's dispersion.", "check_against_measurements": {"summary": "Against measurements on dense films and bulk glasses of oxides and oxynitrides, this method's mean error, and its root-mean-square error in a change, were: density 1% low and 5% (45 cases); Young's modulus 18% low and 21% (29 cases); index 1% high and 3% (34 cases); dielectric constant κ 3% low and 37% (76 cases); Tauc gap 13% low and 23% (31 cases, and 1 with no value). Over amorphous materials of all sorts, they were 1% high and 2% for 50 bond lengths, and 1% high and 13% for 53 coordination numbers. No formation energy or thermal conductivity was compared. Those cases had ε∞ from VASP's finite field at one k-point, so the index and κ with our DFT code's ε∞ haven't been compared with measurements.", "properties": {"density": {"bar": "met", "least_change_taken_as_resolved": "12%"}, "Young's modulus": {"bar": "missed, with an error in a change of 21% (23% among films), against a bar of 11% and 64% for predicting no change", "least_change_taken_as_resolved": "26%"}, "refractive index": {"bar": "missed, with an error in a change of 4.1% among films, against a bar of 3.5% and 19% for predicting no change", "least_change_taken_as_resolved": "7%"}, "dielectric constant κ": {"bar": "missed, with an error in a change of 37% (45% among films), against a bar of 15% and 90% for predicting no change", "least_change_taken_as_resolved": "57%"}, "mean bond length": {"bar": "missed, with an error in a change of 2.7% among films, against a bar of 2% and 22% for predicting no change", "least_change_taken_as_resolved": "4%"}, "mean coordination number": {"bar": "missed, with an error in a change of 13% (15% among films), against a bar of 10% and 69% for predicting no change", "least_change_taken_as_resolved": "17%"}}}, "atoms_in_the_cell": {"In": 24, "O": 60, "W": 5, "Zn": 9}, "density_g_per_cm3": 6.581, "youngs_modulus_gpa": 84.151, "mean_coordination": 5.342, "mean_bond_length_angstrom": 2.092, "formation_energy_ev_per_atom": -1.832, "static_dielectric_constant": 16.204, "refractive_index": 2.115, "tauc_gap_ev": 3.061, "bulk_modulus_gpa": 84.481, "shear_modulus_gpa": 31.541, "electronic_dielectric_constant": 4.251, "hse06_gap_between_levels_at_gamma_ev": 2.84, "failures": [], "structure_from_the_learned_potential": {"cubic_cell_side_angstrom": 10.979, "positions_angstrom": {"In": [[5.597, 7.211, 4.416], [2.476, 10.135, 8.94], [2.963, 6.124, 3.058], [0.759, 1.747, 8.791], [0.343, 8.162, 3.071], [6.495, 2.716, 10.456], [10.617, 10.496, 6.144], [3.257, 9.599, 3.547], [6.138, 0.043, 1.343], [0.238, 5.569, 8.104], [7.676, 3.218, 2.786], [8.976, 5.491, 5.126], [5.312, 4.25, 5.267], [3.412, 1.32, 0.028], [2.338, 1.419, 5.868], [7.371, 1.764, 5.977], [10.868, 5.093, 2.647], [8.358, 8.48, 0.88], [5.471, 9.804, 6.757], [8.409, 5.356, 10.715], [10.473, 2.889, 5.36], [10.423, 8.705, 8.824], [2.514, 8.376, 6.263], [0.905, 4.077, 10.796]], "O": [[8.605, 3.455, 6.265], [9.137, 0.942, 4.862], [10.662, 3.615, 8.978], [5.93, 5.476, 7.044], [6.763, 7.287, 9.133], [9.964, 6.661, 3.714], [6.583, 10.119, 8.532], [10.255, 5.203, 0.623], [9.158, 9.919, 7.539], [2.396, 3.46, 6.98], [1.331, 6.534, 1.828], [2.084, 6.535, 7.274], [0.932, 3.382, 1.764], [6.718, 8.063, 6.302], [6.389, 2.759, 4.307], [0.921, 9.375, 7.43], [1.075, 2.137, 4.232], [2.372, 2.897, 9.852], [2.034, 7.798, 4.277], [8.866, 9.472, 10.068], [4.584, 7.406, 2.565], [9.441, 3.86, 3.684], [7.739, 1.077, 2.592], [8.747, 6.27, 7.107], [7.512, 3.804, 0.921], [5.058, 2.937, 6.904], [2.251, 10.423, 5.248], [10.397, 8.481, 1.182], [5.929, 0.399, 5.609], [10.286, 0.256, 1.914], [4.447, 8.753, 5.172], [3.56, 4.11, 2.34], [4.115, 4.738, 8.804], [1.613, 4.669, 3.961], [1.44, 0.462, 10.364], [8.118, 9.5, 2.792], [10.371, 9.771, 4.22], [2.676, 1.442, 2.017], [7.782, 1.509, 7.988], [3.876, 8.984, 7.876], [6.369, 9.149, 0.565], [1.947, 9.392, 1.923], [6.921, 5.608, 4.452], [3.93, 10.275, 10.555], [1.22, 8.744, 10.116], [10.932, 4.868, 6.141], [7.414, 6.668, 0.946], [3.621, 2.465, 4.476], [7.525, 4.176, 9.27], [7.448, 0.753, 10.59], [4.811, 2.042, 9.359], [5.253, 1.867, 0.965], [0.254, 1.431, 6.735], [2.778, 1.091, 7.918], [9.871, 0.837, 9.3], [4.162, 7.492, 10.49], [1.531, 5.791, 9.849], [4.0, 5.761, 4.937], [4.864, 10.712, 2.93], [9.996, 6.763, 9.387]], "W": [[3.801, 3.119, 8.215], [2.358, 2.911, 2.969], [7.051, 6.738, 7.489], [8.254, 0.027, 9.085], [9.136, 10.914, 3.195]], "Zn": [[2.953, 8.655, 0.464], [0.42, 7.019, 0.079], [5.574, 7.239, 0.888], [3.2, 6.478, 9.099], [5.093, 1.226, 4.037], [8.839, 3.283, 8.205], [0.56, 10.19, 0.643], [2.043, 5.135, 5.823], [5.395, 9.08, 9.775]]}}, "structure_relaxed_by_dft": {"cubic_cell_side_angstrom": 10.964, "positions_angstrom": {"In": [[5.595, 7.223, 4.414], [2.48, 10.113, 8.931], [2.967, 6.116, 3.056], [0.749, 1.744, 8.784], [0.348, 8.155, 3.055], [6.488, 2.714, 10.439], [10.606, 10.484, 6.127], [3.251, 9.59, 3.536], [6.125, 0.04, 1.334], [0.229, 5.569, 8.093], [7.664, 3.221, 2.783], [8.961, 5.492, 5.118], [5.317, 4.262, 5.283], [3.407, 1.313, 0.036], [2.335, 1.417, 5.862], [7.367, 1.764, 5.957], [10.854, 5.086, 2.644], [8.343, 8.452, 0.868], [5.452, 9.802, 6.746], [8.4, 5.342, 10.696], [10.454, 2.885, 5.353], [10.413, 8.708, 8.816], [2.511, 8.356, 6.252], [0.899, 4.067, 10.789]], "O": [[8.577, 3.464, 6.243], [9.132, 0.943, 4.854], [10.635, 3.614, 8.968], [5.905, 5.494, 7.047], [6.754, 7.3, 9.143], [9.97, 6.661, 3.73], [6.564, 10.122, 8.52], [10.239, 5.197, 0.627], [9.134, 9.903, 7.513], [2.393, 3.448, 6.972], [1.34, 6.519, 1.818], [2.074, 6.526, 7.264], [0.922, 3.36, 1.767], [6.715, 8.069, 6.304], [6.368, 2.771, 4.298], [0.926, 9.371, 7.419], [1.069, 2.129, 4.223], [2.365, 2.888, 9.838], [2.028, 7.782, 4.272], [8.848, 9.451, 10.049], [4.573, 7.418, 2.564], [9.433, 3.857, 3.678], [7.715, 1.076, 2.608], [8.744, 6.267, 7.094], [7.566, 3.761, 0.899], [5.078, 2.923, 6.899], [2.245, 10.412, 5.236], [10.381, 8.461, 1.17], [5.933, 0.395, 5.591], [10.249, 0.261, 1.881], [4.435, 8.752, 5.165], [3.548, 4.11, 2.315], [4.099, 4.723, 8.794], [1.615, 4.652, 3.95], [1.436, 0.457, 10.347], [8.106, 9.468, 2.788], [10.361, 9.763, 4.2], [2.678, 1.418, 2.022], [7.801, 1.51, 7.966], [3.877, 8.954, 7.871], [6.362, 9.127, 0.568], [1.933, 9.385, 1.926], [6.914, 5.617, 4.449], [3.931, 10.257, 10.553], [1.236, 8.722, 10.097], [10.918, 4.857, 6.137], [7.401, 6.635, 0.964], [3.612, 2.483, 4.48], [7.491, 4.191, 9.235], [7.438, 0.748, 10.582], [4.807, 2.026, 9.356], [5.251, 1.881, 0.979], [0.26, 1.432, 6.732], [2.798, 1.084, 7.908], [9.873, 0.815, 9.296], [4.151, 7.466, 10.478], [1.515, 5.772, 9.831], [4.001, 5.766, 4.933], [4.858, 10.701, 2.924], [9.969, 6.764, 9.372]], "W": [[3.801, 3.096, 8.2], [2.357, 2.901, 2.967], [7.048, 6.742, 7.498], [8.239, 0.023, 9.068], [9.117, 10.894, 3.182]], "Zn": [[2.939, 8.629, 0.47], [0.409, 7.004, 0.075], [5.562, 7.226, 0.89], [3.179, 6.464, 9.088], [5.083, 1.239, 4.022], [8.825, 3.291, 8.186], [0.551, 10.183, 0.644], [2.035, 5.126, 5.812], [5.388, 9.048, 9.759]]}}, "run_times": ["melt and quench on the learned potential PET-MAD-S 1.6, 6 runs (98 to 103 atoms): 2,505 to 5,281 s each on 16 vCPUs (AMD EPYC, Intel Xeon).", "r²SCAN response to a field in our DFT code, 4 runs (98 to 103 atoms): 30 to 40 s each on one H100."]}